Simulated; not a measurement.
{"series": "GaN with 6 Zn on cation sites and 6 X on cation sites, in a cell of 48 formula units, stress-free", "what_changes": "the element X", "about": "These values are gathered from the members' own records, and the series may have further members that aren't given here. A pair of members is compared in the methods that have both. The methods disagree on it if two put it in opposite orders, each by more than any stated margin, and it's otherwise too close to tell if one is within that margin. Signs are counted likewise. A percentage is null where the mean size is within the margin. Agreement between methods doesn't show that they're right.", "quantities": [{"quantity": "the rock salt phase's energy over the wurtzite phase's, in meV per formula unit", "methods_and_checks": ["DFT, from structures that the learned potential PET-MAD proposed. Each semilocal functional has its own relaxations, and any other method is a single point on those of r²SCAN+rVV10. Rock salt's cations are always quasi-random. The nearest checks against measurements follow, for r²SCAN+rVV10. The dopant's share past which rock salt is lower than wurtzite, against where it first appears in films: 33% off on 4 values (mark 25%). This missed our marks. It's 49% against 35 to 40% in AlScN, 37% against 58% in ZnMgO, and 19% against 30% in AlCrN."], "members": [{"member": "Ti", "r²SCAN+rVV10": 633.8, "r²SCAN": 689.4, "PBEsol": 610.0, "LDA": 617.3, "HSE06": 697.4}, {"member": "Zr", "r²SCAN+rVV10": 592.9, "r²SCAN": 648.0, "PBEsol": 566.0, "LDA": 575.1, "HSE06": 649.2}, {"member": "Hf", "r²SCAN+rVV10": 590.7, "r²SCAN": 647.0, "PBEsol": 568.7, "LDA": 579.4, "HSE06": 647.1}, {"member": "Si", "r²SCAN+rVV10": 828.2, "r²SCAN": 879.8, "PBEsol": 777.8, "LDA": 795.8, "HSE06": 874.8}, {"member": "Ge", "r²SCAN+rVV10": 812.3, "r²SCAN": 867.1, "PBEsol": 777.7, "LDA": 795.5, "HSE06": 874.8}, {"member": "Sn", "r²SCAN+rVV10": 726.9, "r²SCAN": 782.3, "PBEsol": 709.4, "LDA": 726.1, "HSE06": 793.8}], "agreement": {"margin": 2.0, "all methods": {"on_each_member's_sign": {"agree": 6, "disagree": 0}, "on_each_pair's_order": {"agree": 13, "disagree": 1, "too_close_to_tell": 1}}, "r²SCAN against r²SCAN+rVV10": {"on_each_member's_sign": {"agree": 6, "disagree": 0}, "on_each_pair's_order": {"agree": 14, "disagree": 0, "too_close_to_tell": 1}, "mean_difference": 54.8, "mean_absolute_difference_as_percent_of_the_mean_size": 7.9, "mean_absolute_difference_in_changes_between_members_as_percent_of_their_mean_size": 1.4}, "PBEsol against r²SCAN+rVV10": {"on_each_member's_sign": {"agree": 6, "disagree": 0}, "on_each_pair's_order": {"agree": 13, "disagree": 1, "too_close_to_tell": 1}, "mean_difference": -29.2, "mean_absolute_difference_as_percent_of_the_mean_size": 4.2, "mean_absolute_difference_in_changes_between_members_as_percent_of_their_mean_size": 10.6}, "LDA against r²SCAN+rVV10": {"on_each_member's_sign": {"agree": 6, "disagree": 0}, "on_each_pair's_order": {"agree": 13, "disagree": 1, "too_close_to_tell": 1}, "mean_difference": -15.9, "mean_absolute_difference_as_percent_of_the_mean_size": 2.3, "mean_absolute_difference_in_changes_between_members_as_percent_of_their_mean_size": 9.2}, "HSE06 against r²SCAN+rVV10": {"on_each_member's_sign": {"agree": 6, "disagree": 0}, "on_each_pair's_order": {"agree": 14, "disagree": 0, "too_close_to_tell": 1}, "mean_difference": 58.7, "mean_absolute_difference_as_percent_of_the_mean_size": 8.4, "mean_absolute_difference_in_changes_between_members_as_percent_of_their_mean_size": 6.7}}}, {"quantity": "the wurtzite phase's gap, in eV", "methods_and_checks": ["DFT, from structures that the learned potential PET-MAD proposed. Each semilocal functional has its own relaxations, and any other method is a single point on those of r²SCAN+rVV10. The gap counts a defect's level. The nearest checks against measurements follow. The HSE06 gap, against AlScN, AlBN, AlYN and ZnMgO films: 12% off on 13 values (mark 10%); the changes are 39% off; 7 of 8 go the right way. This missed our marks."], "members": [{"member": "Ti", "r²SCAN+rVV10": 1.49, "r²SCAN": 1.51, "PBEsol": 1.24, "LDA": 1.18, "HSE06": 2.39}, {"member": "Zr", "r²SCAN+rVV10": 1.71, "r²SCAN": 1.72, "PBEsol": 1.31, "LDA": 1.47, "HSE06": 2.59}, {"member": "Hf", "r²SCAN+rVV10": 1.66, "r²SCAN": 1.67, "PBEsol": 1.25, "LDA": 1.43, "HSE06": 2.54}, {"member": "Si", "r²SCAN+rVV10": 1.69, "r²SCAN": 1.7, "PBEsol": 1.25, "LDA": 1.46, "HSE06": 2.64}, {"member": "Ge", "r²SCAN+rVV10": 1.31, "r²SCAN": 1.31, "PBEsol": 0.89, "LDA": 1.07, "HSE06": 2.25}, {"member": "Sn", "r²SCAN+rVV10": 0.87, "r²SCAN": 0.87, "PBEsol": 0.49, "LDA": 0.62, "HSE06": 1.76}], "agreement": {"margin": 0.03, "all methods": {"on_each_member's_sign": {"agree": 6, "disagree": 0}, "on_each_pair's_order": {"agree": 11, "disagree": 1, "too_close_to_tell": 3}}, "r²SCAN against r²SCAN+rVV10": {"on_each_member's_sign": {"agree": 6, "disagree": 0}, "on_each_pair's_order": {"agree": 13, "disagree": 0, "too_close_to_tell": 2}, "mean_difference": 0.00833, "mean_absolute_difference_as_percent_of_the_mean_size": 0.6, "mean_absolute_difference_in_changes_between_members_as_percent_of_their_mean_size": 2.4}, "PBEsol against r²SCAN+rVV10": {"on_each_member's_sign": {"agree": 6, "disagree": 0}, "on_each_pair's_order": {"agree": 11, "disagree": 0, "too_close_to_tell": 4}, "mean_difference": -0.383, "mean_absolute_difference_as_percent_of_the_mean_size": 26.3, "mean_absolute_difference_in_changes_between_members_as_percent_of_their_mean_size": 19.6}, "LDA against r²SCAN+rVV10": {"on_each_member's_sign": {"agree": 6, "disagree": 0}, "on_each_pair's_order": {"agree": 13, "disagree": 0, "too_close_to_tell": 2}, "mean_difference": -0.25, "mean_absolute_difference_as_percent_of_the_mean_size": 17.2, "mean_absolute_difference_in_changes_between_members_as_percent_of_their_mean_size": 8.3}, "HSE06 against r²SCAN+rVV10": {"on_each_member's_sign": {"agree": 6, "disagree": 0}, "on_each_pair's_order": {"agree": 13, "disagree": 0, "too_close_to_tell": 2}, "mean_difference": 0.907, "mean_absolute_difference_as_percent_of_the_mean_size": 62.3, "mean_absolute_difference_in_changes_between_members_as_percent_of_their_mean_size": 9.8}}}, {"quantity": "the barrier to uniform reversal by the layered hexagonal structure, in meV per formula unit", "methods_and_checks": ["DFT, from structures that the learned potential PET-MAD proposed. Each semilocal functional has its own relaxations, and any other method is a single point on those of r²SCAN+rVV10. A barrier is its top over the starting state, so it leaves out the larger climb from any lower structure on the way. Barriers have no measured values. The nearest checks against measurements follow, for r²SCAN+rVV10. The steepest slope of a uniform reversal's energy against its polarisation, in stress-free cells, against alloy films' coercive fields: 4.0 times as large on 9 values (mark 50%). This missed our marks. In clamped AlScN it's 6 times. Films switch by nuclei and moving walls. That slope's relative changes, against those of coercive fields: the changes are 39% off; 12 of 14 go the right way. This met our marks."], "members": [{"member": "Ti", "r²SCAN+rVV10": 330.7, "r²SCAN": 338.9, "PBEsol": 311.5, "LDA": 321.2, "HSE06": 335.9}, {"member": "Zr", "r²SCAN+rVV10": 310.9, "r²SCAN": 317.5, "PBEsol": 291.9, "LDA": 303.2, "HSE06": 310.8}, {"member": "Hf", "r²SCAN+rVV10": 313.2, "r²SCAN": 320.4, "PBEsol": 295.9, "LDA": 307.1, "HSE06": 314.0}, {"member": "Si", "r²SCAN+rVV10": 464.6, "r²SCAN": 471.0, "PBEsol": 433.0, "LDA": 449.3, "HSE06": 465.3}, {"member": "Ge", "r²SCAN+rVV10": 451.5, "r²SCAN": 457.7, "PBEsol": 426.5, "LDA": 443.2, "HSE06": 453.7}, {"member": "Sn", "r²SCAN+rVV10": 399.8, "r²SCAN": 405.2, "PBEsol": 383.3, "LDA": 398.9, "HSE06": 402.1}], "agreement": {"margin": 2.0, "all methods": {"on_each_member's_sign": {"agree": 6, "disagree": 0}, "on_each_pair's_order": {"agree": 15, "disagree": 0}}, "r²SCAN against r²SCAN+rVV10": {"on_each_member's_sign": {"agree": 6, "disagree": 0}, "on_each_pair's_order": {"agree": 15, "disagree": 0}, "mean_difference": 6.67, "mean_absolute_difference_as_percent_of_the_mean_size": 1.8, "mean_absolute_difference_in_changes_between_members_as_percent_of_their_mean_size": 1.4}, "PBEsol against r²SCAN+rVV10": {"on_each_member's_sign": {"agree": 6, "disagree": 0}, "on_each_pair's_order": {"agree": 15, "disagree": 0}, "mean_difference": -21.4, "mean_absolute_difference_as_percent_of_the_mean_size": 5.7, "mean_absolute_difference_in_changes_between_members_as_percent_of_their_mean_size": 7.9}, "LDA against r²SCAN+rVV10": {"on_each_member's_sign": {"agree": 6, "disagree": 0}, "on_each_pair's_order": {"agree": 15, "disagree": 0}, "mean_difference": -7.97, "mean_absolute_difference_as_percent_of_the_mean_size": 2.1, "mean_absolute_difference_in_changes_between_members_as_percent_of_their_mean_size": 6.6}, "HSE06 against r²SCAN+rVV10": {"on_each_member's_sign": {"agree": 6, "disagree": 0}, "on_each_pair's_order": {"agree": 15, "disagree": 0}, "mean_difference": 1.85, "mean_absolute_difference_as_percent_of_the_mean_size": 0.5, "mean_absolute_difference_in_changes_between_members_as_percent_of_their_mean_size": 2.6}}}, {"quantity": "the barrier on the lowest free path found, in meV per formula unit", "methods_and_checks": ["DFT, from structures that the learned potential PET-MAD proposed. Each semilocal functional has its own relaxations, and any other method is a single point on those of r²SCAN+rVV10. A barrier is its top over the starting state, so it leaves out the larger climb from any lower structure on the way. On a free path the rows of atoms needn't reverse in step, so its barrier depends on the cell's size. The main method is r²SCAN+rVV10. The other methods have only the saddle that is highest in the main one. Barriers have no measured values. The nearest checks against measurements follow, for r²SCAN+rVV10. The steepest slope of a uniform reversal's energy against its polarisation, in stress-free cells, against alloy films' coercive fields: 4.0 times as large on 9 values (mark 50%). This missed our marks. In clamped AlScN it's 6 times. Films switch by nuclei and moving walls. That slope's relative changes, against those of coercive fields: the changes are 39% off; 12 of 14 go the right way. This met our marks."], "members": [{"member": "Ti", "r²SCAN+rVV10": 97.5, "r²SCAN": 92.1, "PBEsol": 91.1, "LDA": 97.3, "HSE06": 88.5}, {"member": "Zr", "r²SCAN+rVV10": 92.2, "r²SCAN": 86.8, "PBEsol": 86.4, "LDA": 92.4, "HSE06": 83.3}, {"member": "Hf", "r²SCAN+rVV10": 92.9, "r²SCAN": 87.5, "PBEsol": 87.0, "LDA": 93.1, "HSE06": 83.6}, {"member": "Si", "r²SCAN+rVV10": 103.4, "r²SCAN": 97.3, "PBEsol": 97.3, "LDA": 104.7, "HSE06": 93.5}, {"member": "Ge", "r²SCAN+rVV10": 110.7, "r²SCAN": 104.5, "PBEsol": 103.7, "LDA": 111.3, "HSE06": 100.5}, {"member": "Sn", "r²SCAN+rVV10": 107.9, "r²SCAN": 101.8, "PBEsol": 100.7, "LDA": 107.9, "HSE06": 98.6}], "agreement": {"margin": 2.0, "all methods": {"on_each_member's_sign": {"agree": 6, "disagree": 0}, "on_each_pair's_order": {"agree": 13, "disagree": 0, "too_close_to_tell": 2}}, "r²SCAN against r²SCAN+rVV10": {"on_each_member's_sign": {"agree": 6, "disagree": 0}, "on_each_pair's_order": {"agree": 14, "disagree": 0, "too_close_to_tell": 1}, "mean_difference": -5.77, "mean_absolute_difference_as_percent_of_the_mean_size": 5.7, "mean_absolute_difference_in_changes_between_members_as_percent_of_their_mean_size": 4.7}, "PBEsol against r²SCAN+rVV10": {"on_each_member's_sign": {"agree": 6, "disagree": 0}, "on_each_pair's_order": {"agree": 14, "disagree": 0, "too_close_to_tell": 1}, "mean_difference": -6.4, "mean_absolute_difference_as_percent_of_the_mean_size": 6.4, "mean_absolute_difference_in_changes_between_members_as_percent_of_their_mean_size": 7.4}, "LDA against r²SCAN+rVV10": {"on_each_member's_sign": {"agree": 6, "disagree": 0}, "on_each_pair's_order": {"agree": 14, "disagree": 0, "too_close_to_tell": 1}, "mean_difference": 0.35, "mean_absolute_difference_as_percent_of_the_mean_size": 0.4, "mean_absolute_difference_in_changes_between_members_as_percent_of_their_mean_size": 6.5}, "HSE06 against r²SCAN+rVV10": {"on_each_member's_sign": {"agree": 6, "disagree": 0}, "on_each_pair's_order": {"agree": 13, "disagree": 0, "too_close_to_tell": 2}, "mean_difference": -9.43, "mean_absolute_difference_as_percent_of_the_mean_size": 9.4, "mean_absolute_difference_in_changes_between_members_as_percent_of_their_mean_size": 6.4}}}, {"quantity": "the polarisation that reverses by the layered hexagonal structure, in μC/cm²", "methods_and_checks": ["DFT, from structures that the learned potential PET-MAD proposed. Each semilocal functional has its own relaxations, and any other method is a single point on those of r²SCAN+rVV10. The nearest checks against measurements follow, for r²SCAN+rVV10. The polarisation, against the remanent one of AlScN, AlBN, AlYN, AlGdN, GaScN and ZnMgO films: 7% off on 15 values (mark 10%); the changes are 37% off; 6 of 6 go the right way. This met our marks."], "members": [{"member": "Ti", "r²SCAN+rVV10": 130.9, "r²SCAN": 130.3, "PBEsol": 130.7, "LDA": 133.3}, {"member": "Zr", "r²SCAN+rVV10": 123.4, "r²SCAN": 123.1, "PBEsol": 123.3, "LDA": 125.4}, {"member": "Hf", "r²SCAN+rVV10": 124.9, "r²SCAN": 124.5, "PBEsol": 124.8, "LDA": 127.2}, {"member": "Si", "r²SCAN+rVV10": 136.4, "r²SCAN": 135.7, "PBEsol": 136.1, "LDA": 138.9}, {"member": "Ge", "r²SCAN+rVV10": 134.3, "r²SCAN": 133.6, "PBEsol": 133.9, "LDA": 136.7}, {"member": "Sn", "r²SCAN+rVV10": 129.4, "r²SCAN": 128.7, "PBEsol": 129.1, "LDA": 131.9}], "agreement": {"margin": 0.3, "all methods": {"on_each_member's_sign": {"agree": 6, "disagree": 0}, "on_each_pair's_order": {"agree": 15, "disagree": 0}}, "r²SCAN against r²SCAN+rVV10": {"on_each_member's_sign": {"agree": 6, "disagree": 0}, "on_each_pair's_order": {"agree": 15, "disagree": 0}, "mean_difference": -0.567, "mean_absolute_difference_as_percent_of_the_mean_size": 0.4, "mean_absolute_difference_in_changes_between_members_as_percent_of_their_mean_size": 3.2}, "PBEsol against r²SCAN+rVV10": {"on_each_member's_sign": {"agree": 6, "disagree": 0}, "on_each_pair's_order": {"agree": 15, "disagree": 0}, "mean_difference": -0.233, "mean_absolute_difference_as_percent_of_the_mean_size": 0.2, "mean_absolute_difference_in_changes_between_members_as_percent_of_their_mean_size": 2.3}, "LDA against r²SCAN+rVV10": {"on_each_member's_sign": {"agree": 6, "disagree": 0}, "on_each_pair's_order": {"agree": 15, "disagree": 0}, "mean_difference": 2.35, "mean_absolute_difference_as_percent_of_the_mean_size": 1.8, "mean_absolute_difference_in_changes_between_members_as_percent_of_their_mean_size": 3.3}}}]}